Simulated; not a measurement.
{"formula": "K3Tl3ZnF8", "space_group": "R-3m", "property": "relaxed structure and formation energy", "method": {"name": "r²SCAN", "program": "our DFT code", "known_error": "On oxides and halides in our tests, it missed measured formation enthalpies by 0.07 eV per atom and volumes by 1% on average. Its competing phases and elements may have used any of our builds. Put on one zero, their energies agreed within 0.13 meV per atom in nine of ten, but about one magnetic run in fifty ended in another state."}, "notes": ["A learned potential took the relaxation's first steps, and DFT finished it. No distortion of lower symmetry was looked for, except any that an order of spins or orbitals brings, so the crystal may be unstable against one.", "The values with spin–orbit coupling rest on a further run, with no atom moved. All the others leave it out. In our tests on six compounds, our DFT code and VASP differed by 0.01 eV per atom on average in the coupling's effect on the formation energy.", "The hull is built from a list of measured and predicted phases of these elements, in the same method. Most of those were relaxed by a learned potential and then loosely by DFT, which in a few left the potential's cell as it was.", "Without spin–orbit coupling, which lowers free atoms of Tl, Pb, Bi and Po, the cohesive energy is too high.", "A label such as F1 counts that element's sites, in the structure's order.", "The formation energy is relative to bcc K, hcp Tl, hcp Zn and F₂ molecules.", "Our list of phases has no other structure of this formula, so none was compared.", "Without spin–orbit coupling, the gap in r²SCAN of a halide of Tl or Pb is typically about 10% too narrow.", "With spin–orbit coupling a gap in r²SCAN is usually too narrow, so it needn't be nearer the real one than the gap without."], "values": {"formation_energy_eV_per_atom": -2.425, "energy_above_hull_meV_per_atom": 59, "cohesive_energy_eV_per_atom": 3.58, "band_gap_eV": 3.99, "gap_is_direct": false, "least_direct_gap_eV": 4.04, "density_g_per_cm3": 5.23, "volume_Å3_per_atom": 20.05, "magnetic_order": "none", "formation_energy_with_spin_orbit_eV_per_atom": -2.388, "band_gap_with_spin_orbit_eV": 3.8, "least_direct_gap_with_spin_orbit_eV": 3.86, "dimensions_of_bonding": 3, "is_polar": false, "nearest_neighbours_Å": {"Zn–F": 2.07, "K–F": 2.59, "Tl–F": 2.73}, "neighbours": {"K": "6 F (2 at 2.59 and 4 at 2.67 Å) [KF₆ octahedron, angles 66 to 114°]", "Tl": "6 F (2 at 2.73 and 4 at 2.78 Å)", "Zn": "6 F at 2.07 Å [ZnF₆ octahedron]", "F1": "3 K at 2.59 Å and 3 Tl at 2.73 Å", "F2": "1 Zn at 2.07 Å, 2 K at 2.67 Å and 2 Tl at 2.78 Å"}, "shortest_distances_of_other_pairs_Å": {"K–K": 3.71, "K–Zn": 3.71, "Tl–Tl": 3.71, "K–Tl": 3.81, "Tl–Zn": 3.81}, "lowest_mixture_of_other_formulas": [{"formula": "K2ZnF4", "space_group": "I4/mmm", "share_of_atoms": 0.467, "formation_energy_eV_per_atom": -2.874, "structure_is_from": "the Materials Project"}, {"formula": "TlF", "space_group": "Pbcm", "share_of_atoms": 0.4, "formation_energy_eV_per_atom": -1.882, "structure_is_from": "the Materials Project"}, {"formula": "KF", "space_group": "Fm-3m", "share_of_atoms": 0.133, "formation_energy_eV_per_atom": -2.929, "structure_is_from": "the Materials Project"}], "energy_above_that_mixture_meV_per_atom": 59}, "structure": {"cell": {"a": 7.429, "c": 18.878}, "sites": [["K", "9d", 0.5, 0, 0.5], ["Tl", "9e", 0.5, 0, 0], ["Zn", "3b", 0, 0, 0.5], ["F", "6c", 0, 0, 0.2436], ["F", "18h", 0.1322, 0.8678, 0.5626]], "relaxed_in": "r²SCAN", "before_relaxation": {"source": "a calculated one from the Alexandria database", "space_group": "R-3m", "cell": {"a": 7.567, "c": 19.154}, "sites": [["K", "9d", 0.5, 0, 0.5], ["Tl", "9e", 0.5, 0, 0], ["Zn", "3b", 0, 0, 0.5], ["F", "6c", 0, 0, 0.2439], ["F", "18h", 0.1328, 0.8672, 0.5631]]}}, "notes_on_the_results": {"notes": ["Through its 6 F, Tl shares edges with 4 Tl and 2 Zn. Through its 6 F, Zn shares edges with 6 Tl. That count leaves out K.", "No moments survive from a start with parallel spins.", "The band gap is indirect, from the zone-boundary point k = (0, 0, 1.5) to the zone-boundary point k = (0.5, 0, 0.5). The least direct gap lies at the zone-boundary point k = (0.5, 0, 0.5). Here k is in the reciprocal axes of the conventional cell."]}, "run_times": {"relaxation_and_ground_state": ["The learned potential PET-MAD, first guess at the structure, which DFT may not use (15 atoms): 13 s on 4 vCPUs (AMD EPYC).", "Our DFT code, r²SCAN single point, 3 runs (15 atoms): from 10 s (3×3×3 k-mesh) to 14 s (3×3×3 k-mesh, spin-polarised) on 4 vCPUs (Intel Xeon), summing to 36 s.", "Our DFT code, r²SCAN relaxation (15 atoms, 3×3×3 k-mesh, 4 steps): 8 s on 4 vCPUs (Intel Xeon).", "Our DFT code, r²SCAN single point with band energies, 2 runs (15 atoms, 3×3×3 k-mesh): 13 s (bands at 8 k-points) and 22 s (bands at 34 k-points) on 4 vCPUs (Intel Xeon).", "Our DFT code, r²SCAN+SOC single point with band energies, 2 runs (15 atoms, 3×3×3 k-mesh): 7 s (with a search for the band edges over many further k-points) and 13 s (bands at 8 k-points) on 16 vCPUs (Intel Xeon).", "Together these used 11 vCPU-minutes."]}}